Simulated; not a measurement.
{"formula": "SrSnF4", "space_group": "P4/mmm", "property": "refractive index and optical absorption", "method": {"name": "r²SCAN by independent particles, moved to HSE06's gap, without excitons, local fields, phonons or spin–orbit coupling", "program": "dft", "known_error": "In our tests on 54 crystals with direct gaps over 1.2 eV, it missed the refractive index measured below the gap by 3% on average, while Abbe numbers were about a quarter too high, and absorption near the edge was often only half the measured."}, "notes": ["The onsets rest on HSE06's gap, which is too narrow in such halides, and leave out excitons, which lower a real edge and so take back part of that error. In our tests on five, that gap lay from 1.5 eV under the measured edge of absorption to 0.3 above it.", "The remaining notes are on the crystal's structure and ground state.", "The gap of a halide in r²SCAN is typically 25 to 35% too narrow, by our tests."], "caution": "The crystal's structure or ground state is in some doubt; see the notes after the results.", "structure": {"cell": {"a": 4.107, "c": 5.799}, "sites": [["Sr", "1a", 0, 0, 0], ["Sn", "1d", 0.5, 0.5, 0.5], ["F", "4i", 0, 0.5, 0.2484]], "relaxed_in": "r²SCAN", "starting_structure": "a calculated one from the Alexandria database"}, "values": {"refractive_index_at_long_wavelengths": 1.7, "electronic_permittivity": 2.89, "refractive_index_at_589_nm": 1.73, "refractive_index_at_589_nm_by_polarisation": {"across c": 1.74, "along c": 1.72}, "birefringence_at_long_wavelengths": 0.008, "birefringence_at_589_nm": 0.01, "abbe_number": 31, "onset_of_direct_absorption_at_1_per_μm_eV": 5.41, "onset_above_band_gap_eV": 1.26, "onset_of_direct_absorption_at_10_per_μm_eV": 5.5, "direct_absorption_at_589_nm_per_μm": 0, "efficiency_of_an_ideal_solar_cell_0.5_μm_thick_by_direct_absorption_percent": 0.0}, "ground_state": {"method": "r²SCAN", "program": "dft", "energy_above_hull_meV_per_atom": 80, "magnetic_order": "none"}, "notes_on_the_results": {"notes": ["Every transition is moved up by 0.93 eV, which makes the least direct gap 5.40 eV, as in HSE06. The band gap in HSE06 is 4.15 eV, and without phonons nothing is absorbed between the two.", "The transition across r²SCAN's least direct gap, at Z, is allowed: its Kane energy 2|p|²/m is 2.47 eV, as a mean over polarisations (0.00 across c and 7.4 along c).", "The polarisations' onsets lie close together: their spread, from where one reaches 1 per μm to where all do, is 0.03 eV.", "Up to 12 eV, the mean ε₂, smoothed by 0.1 eV, has peaks of 4.9 at 6.0 eV, 2.6 at 8.3 eV, 3.0 at 9.0 eV and 1.7 at 11.6 eV.", "The remaining notes are on the crystal's structure and ground state.", "Another structure of this formula, one built by analogy with a form of BaSnF₄, in space group P4/nmm, lies 53 meV per atom below the crystal."]}, "run_times": {"this_property": ["HSE06 single point with band energies (6 atoms, 64 k-points, bands at 1 k-point): 7 s on 16 vCPUs (AMD EPYC).", "r²SCAN single point with independent-particle optics (6 atoms, 245 k-points, 52 bands, k·p interpolation between the k-points): 19 s on 4 vCPUs (AMD EPYC).", "r²SCAN single point with independent-particle optics (6 atoms, 245 k-points, 1 k-point for the optics, 17 empty bands): 7 s on 4 vCPUs (AMD EPYC).", "Together these used 3.6 vCPU-minutes."]}}